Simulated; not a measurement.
{"formula": "Ti2Ge3", "space_group": "Cmce", "property": "plasma frequency and Fermi velocity", "method": {"name": "r²SCAN", "program": "The DFT code and BoltzTraP2 26.3.1", "known_error": "In our tests on 28 metals, its plasma frequencies missed the measured ones by 13% in the median and were mostly too high, most of all in the magnets Fe and FeSn, at 1.7 and 2.6 times the measured."}, "notes": ["BoltzTraP2 interpolated the bands from 288 irreducible k-points. The sums over the Fermi surface are at 300 K, without spin–orbit coupling. The plasma frequency is Drude's, unscreened. All electrons are taken to have one mean free path λ, which isn't calculated. Correlations that make electrons heavier are left out."], "values": {"plasma_frequency_eV": 2.43, "rms_fermi_velocity_1e5_m_per_s": 2.97, "resistivity_times_mean_free_path_1e-16_ohm_m2": 27.1, "lowest_plasma_frequency_eV": 1.62, "highest_plasma_frequency_eV": 2.98, "resistivity_times_mean_free_path_along_best_axis_1e-16_ohm_m2": 18.4, "resistivity_times_mean_free_path_along_worst_axis_1e-16_ohm_m2": 64.5}, "structure": {"cell": {"a": 5.503, "b": 18.585, "c": 6.561}, "sites": [["Ti", "8e", 0.25, 0.1676, 0.25], ["Ti", "8f", 0, 0.0783, 0.5644], ["Ge", "8e", 0.25, 0.0255, 0.25], ["Ge", "8f", 0, 0.1224, 0.9326], ["Ge", "8f", 0, 0.2239, 0.5723]], "relaxed_in": "r²SCAN", "starting_structure": "a calculated one from the Open Quantum Materials Database"}, "ground_state": {"method": "r²SCAN", "program": "dft", "energy_above_hull_meV_per_atom": 124, "magnetic_order": "none"}, "notes_on_the_results": {"notes": ["The plasma frequency is 2.98 eV along c, 2.49 along a and 1.62 along b, with a root mean square of 2.43. On their own k-mesh, these sums have 0.43 states per eV and atom at the Fermi level.", "The resistivity times λ is 18.4 × 10⁻¹⁶ Ω m² along c, 24.3 along a and 64.5 along b, with a harmonic mean of 27.1."]}, "run_times": {"this_property": ["r²SCAN single point with band energies, 5 runs (20 atoms, 144 k-points): from 16 s (bands at 50 k-points) to 70 s (bands at 320 k-points) on 16 vCPUs (AMD EPYC), summing to 3.8 min.", "BoltzTraP2, band interpolation and Boltzmann transport, 3 runs (20 atoms, 8 bands): from 3 s (50 irreducible k-points) to 3 s (288 irreducible k-points) on 4 vCPUs (AMD EPYC), summing to 9 s.", "Together these used 62 vCPU-minutes."]}}